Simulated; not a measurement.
{"formula": "Ta2O3(TeO3)2", "space_group": "P2_1/c", "property": "point defect", "of": {"defect": "Ti on Ta's site", "site": ["Ta", "4e", 0.3671, 0.0042, 0.5986]}, "method": {"name": "HSE06 supercell at one k-point, with the atoms held where r²SCAN left them after a search in PBEsol, and corrected for its size", "program": "VASP 6.6.1, with our DFT code for the band gap and the permittivities, and pydefect 0.10.1 for the correction", "known_error": "Only two deep acceptors' levels were checked, which were 0.06 and 0.13 eV deeper than measured; it binds localised holes less deeply than our study in r²SCAN, by up to 2 eV in the widest gaps."}, "notes": ["This Ti has no valence electron left to give once the defect's charge is −1, so at +1 the further holes are on the host's atoms. Only the nearest neighbours are listed, so longer bonds may be left out.", "The remaining notes are on the crystal's structure and ground state.", "In a wide-gap oxide of Ti, V, Nb, Ta, Mo or W, the gap in r²SCAN is typically 0 to 15% below the measured edge of absorption, by our tests."], "caution": "Some of these results are doubtful; see the notes after them.", "structure": {"cell": {"a": 7.155, "b": 7.557, "c": 14.731, "beta": 102.78}, "sites": [["Ta", "4e", 0.0538, 0.2011, 0.9329], ["Ta", "4e", 0.3671, 0.0042, 0.5986], ["Te", "4e", 0.1292, 0.6367, 0.8162], ["Te", "4e", 0.461, 0.064, 0.8338], ["O", "2a", 0, 0, 0], ["O", "2d", 0.5, 0, 0.5], ["O", "4e", 0.0946, 0.5923, 0.6886], ["O", "4e", 0.1142, 0.0977, 0.3531], ["O", "4e", 0.1751, 0.6705, 0.0526], ["O", "4e", 0.2076, 0.196, 0.5439], ["O", "4e", 0.2771, 0.0487, 0.7202], ["O", "4e", 0.2845, 0.065, 0.9104], ["O", "4e", 0.3986, 0.657, 0.8327], ["O", "4e", 0.4803, 0.1914, 0.3284]], "relaxed_in": "r²SCAN", "starting_structure": "a measured one from the Crystallography Open Database"}, "values": {"host_band_gap_eV": 4.67, "stable_charges": [2, 1, -1, -2], "transition_levels": [{"charges": "+2/+1", "above_valence_band_eV": 1.02, "below_conduction_band_eV": 3.66}, {"charges": "+1/-1", "above_valence_band_eV": 1.04, "below_conduction_band_eV": 3.64}, {"charges": "-1/-2", "above_valence_band_eV": 4.47, "below_conduction_band_eV": 0.2}]}, "ground_state": {"method": "r²SCAN", "program": "our DFT code", "energy_above_hull_meV_per_atom": 0, "magnetic_order": "none"}, "notes_on_the_results": {"notes": ["Charges from +3 to −2 were calculated, in a supercell of 104 atoms whose images lie 10.4 Å apart. There, at one mean-value k-point, away from Γ, VASP relaxed 20 defect structures with PBEsol, and then, with r²SCAN, the best at each charge that the defect held. A relaxation stops, often at its first step in the second functional, once it is predicted to gain under 4 meV more in the first or 8 meV in the second, and that gain is counted. One that runs out of steps may have up to 50 meV left. The size correction (after Kumagai and Oba) uses a static permittivity of 20 to 27 by axis. Of two sites it is on the one that is lowest at a charge of −1, by 0.17 eV in PBEsol. Its other charges were started only there, and on another site its levels may differ.", "VASP then ran HSE06 on seven of the defect's structures and on the perfect cell, with the atoms held. Those are the states that were stable in r²SCAN or might become so, with any other spin that lay lowest in PBEsol but that neither of the two could hold, and the hybrid hasn't tested any other charge. The valence-band top is the perfect cell's highest level, moved by r²SCAN's step from its k-point to the true top, and the gap of 4.7 eV is HSE06's by our DFT code. These values leave out spin–orbit coupling, which narrows the ground state's gap by 0.10 eV.", "As the Fermi level rises through the gap, the defect's charge goes from +2 to +1, then −1, then −2. (+2/+1) lies 1.02 eV above the valence-band top and 3.66 eV below the conduction-band bottom. (+1/−1) lies 1.04 eV above the valence-band top and 3.64 eV below the conduction-band bottom. It takes more than one electron at once (negative U), and there the charge 0 lies 0.17 eV higher. (−1/−2) lies 4.47 eV above the valence-band top and 0.20 eV below the conduction-band bottom.", "Counting from the valence-band top, the study from r²SCAN's energies, in the same gap, has (+2/0) at 0.92 eV; (0/−1) at 1.05 eV; (−1/−2) at 4.46 eV. That study's energy at a charge of 0 isn't plain r²SCAN's, whose self-interaction tends to spread a carrier. The trapped hole's energy is taken from its orbital, as calculated in the same structure without that carrier.", "At a charge of −1, it has 6 O at 1.88 to 2.15 Å, where Ta had 6 O at 1.90 to 2.10 Å. At a charge of −2, with one unpaired electron and 74% of the atoms' spin on one Ti, it has 6 O at 1.91 to 2.17 Å, where Ta had 6 O at 1.90 to 2.10 Å. At a charge of +1, it has 6 O at 1.80 to 2.15 Å, where Ta had 6 O at 1.90 to 2.10 Å, and lies 0.4 Å off the site, and one O atom has moved 0.8 Å off its site, and two O have formed a bond of 1.49 Å. At a charge of +2, with one unpaired electron and 90% of the atoms' spin on two O, it has 6 O at 1.79 to 2.16 Å, where Ta had 6 O at 1.90 to 2.10 Å, and lies 0.5 Å off the site, and 2 O atoms have moved 0.7 to 0.8 Å off their sites, and two O have formed a bond of 1.35 Å.", "In HSE06 some of the charge is in a band at a charge of +3, so that state is left out.", "At a charge of +2, HSE06 leaves a force of 1.4 eV/Å, net of any in the perfect cell, on an atom, so that state might gain up to some tenths of an eV by relaxing. With self-interaction taken out, the study in r²SCAN traps a hole 1.05 eV from the valence-band top, at a charge of 0. Methods can differ by half an eV or more on such a carrier, even on one structure.", "Where Ti has a partly filled d or f shell, its levels are less sure, since its structures and spins come from semilocal functionals, and a hybrid too can misplace such a shell. That near the conduction-band bottom, and at so high a charge, (−1/−2) may not lie in the gap at all, given the error of the correction for the cell's size.", "In the study in r²SCAN, the last electron at a charge of −2 is bound hardly more deeply, if at all, than one that traps itself in the perfect crystal, which gains 0.43 eV with its self-interaction avoided. So it may belong or pass to the host, and that charge may not be stable. In such a compound of Ta, HSE06's gap may be too wide as well as too narrow, and the levels' depths err with it."]}, "run_times": {"this_property": ["Our DFT code, r²SCAN single point (52 atoms, 18 k-points): 15 s on 16 vCPUs (Intel Xeon).", "Our DFT code, HSE06 single point with band energies (52 atoms, 8 k-points, bands at 2 k-points): 2.1 min on 32 vCPUs (AMD EPYC).", "Our DFT code, r²SCAN single point with band energies (52 atoms, 24 k-points, bands at 4 k-points): 11 s on 16 vCPUs (AMD EPYC).", "Our DFT code, r²SCAN DFPT Γ-point phonons, permittivity and Born charges with their ground state (52 atoms, 18 k-points, further k-points of its own for the field's response): 2.8 min on 16 vCPUs (AMD EPYC).", "pydefect, finite-size charge corrections, 39 runs: 1 to 4 s each on 4 vCPUs (AMD EPYC), summing to 79 s.", "Its runs, timed or not, include those on the perfect crystal, and the semilocal search for the defect's structures."]}}